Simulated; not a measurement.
{"formula": "Ho(SeO3)Cl", "space_group": "Pnma", "property": "Bader charges", "method": {"name": "r²SCAN, with Bader's analysis of the density", "program": "our DFT code", "known_error": "In our tests on ten compounds of lanthanides with 4f in the core, our DFT code's charge on the lanthanide was 0.03 to 0.08 e higher than VASP's, and no other element's differed by more."}, "notes": ["A Bader charge is not an oxidation state: in a salt it's usually smaller, and in an alloy it also counts how the atoms share the space.", "Our own script averages the atoms' charges, and gives any maximum of the density on a bond between two like atoms of a non-metal or metalloid to those atoms.", "The remaining notes are on the crystal's structure and ground state.", "Ho is calculated as trivalent, with its 4f electrons held in the core, so their moment and levels are left out. Its PAW file is pslibrary's, regenerated with an added f projector that was set by agreement with VASP.", "The gap in r²SCAN is usually too narrow, but the 4f levels that are left out, above all Pr's and Tb's, can really lie inside a wide gap, and make the real one narrower still."], "structure": {"cell": {"a": 7.267, "b": 6.902, "c": 8.751}, "sites": [["Ho", "4c", 0.1023, 0.25, 0.0386], ["Se", "4c", 0.211, 0.25, 0.6327], ["Cl", "4c", 0.4344, 0.25, 0.1851], ["O", "4c", 0.2502, 0.25, 0.821], ["O", "8d", 0.1402, 0.5725, 0.0692]], "relaxed_in": "r²SCAN", "starting_structure": "a measured one from the Crystallography Open Database"}, "values": {"mean_charges_e": {"Ho": 2.26, "Se": 2.14, "Cl": -0.77, "O": -1.21}, "mean_basin_volumes_Å3": {"Ho": 13.3, "Se": 16.4, "Cl": 33.0, "O": 15.7}}, "ground_state": {"method": "r²SCAN", "program": "our DFT code", "energy_above_hull_meV_per_atom": 0, "magnetic_order_without_4f_moments": "none"}, "run_times": {"this_property": ["Our DFT code, r²SCAN single point with Bader charges (24 atoms, 96 k-points): 23 s on 16 vCPUs (AMD EPYC)."]}}